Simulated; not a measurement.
{"formula": "FrPuO4", "space_group": "P4/mmm", "property": "magnetic ground state among collinear orders", "method": {"name": "r²SCAN", "program": "dft", "known_error": "On compounds of Ce, Yb and the actinides in our tests, it told rightly whether a magnet has a net moment or is an antiferromagnet in 29 of 41, and gave moments to 30 of 43 that have no magnetic order."}, "notes": ["The moments are spins alone, and a site's is that within a sphere whose radius is about 0.4 of its atom's shortest bond.", "A label such as O2 counts that element's sites, in the structure's order.", "The values with spin–orbit coupling rest on a further run, with no atom moved and the spins started along c. All the others leave it out. A small change in an actinide's spin doesn't show that the coupling matters little.", "Nearly all the compounds of Fr from which the hull is built are copies of like elements' compounds, so a missing competing phase is likelier than usual.", "A partly filled 5f shell has several states in r²SCAN, and a calculation can end in one that is up to 0.1 eV per atom above the lowest, with another gap and another ranking of the magnetic orders.", "The moments on plutonium are the spins alone, without the orbital moment, which opposes the spin and is usually as large or larger. The real moments on plutonium, and their order, may be quite different, or they may vanish.", "The fillings of the 5f orbitals in these states weren't compared, so some of the difference between them may not be a coupling of the spins.", "r²SCAN puts the filled 5f levels of plutonium too high and the empty ones too low, so the real gap may be much wider than r²SCAN's, as it was by 1.5 to 2 eV in our tests of three dioxides.", "The ground state's two gaps alone don't show whether spin–orbit coupling has inverted the bands.", "With spin–orbit coupling a gap in r²SCAN is usually too narrow, unless the bands are inverted, so it needn't be nearer the real one than the gap without."], "caution": "Some of these results are doubtful; see the notes after them.", "values": {"magnetic_order": "antiferromagnetic", "kind_of_order_is_decided_in_this_method": true, "net_moment_μB_per_formula_unit": 0.0, "site_moments_μB": {"Pu": [1.03, -1.03], "O2": [0.04, -0.04]}, "with_spin_orbit": {"sizes_of_spin_moments_μB": {"Pu": 1.0}}, "without_it_on_the_same_k_points": {"sizes_of_spin_moments_μB": {"Pu": 1.03}}, "list_of_orders": [{"order": "the ground state's order (spins opposed in all of the Pu–Pu pairs at 4.20 Å and all at 6.46 Å)", "energy_meV_per_magnetic_atom": -25}, {"order": "spins opposed in all of the Pu–Pu pairs at 4.20 Å and none at 6.46 Å", "energy_meV_per_magnetic_atom": -24}, {"order": "spins opposed in half of the Pu–Pu pairs at 4.20 Å and all at 6.46 Å", "energy_meV_per_magnetic_atom": -12.0}, {"order": "spins opposed in half of the Pu–Pu pairs at 4.20 Å and none at 6.46 Å", "energy_meV_per_magnetic_atom": -11.9}, {"order": "parallel spins", "energy_meV_per_magnetic_atom": 0}]}, "structure": {"cell": {"a": 4.2, "c": 6.462}, "sites": [["Fr", "1a", 0, 0, 0], ["Pu", "1d", 0.5, 0.5, 0.5], ["O", "2e", 0, 0.5, 0.5], ["O", "2h", 0.5, 0.5, 0.2205]], "relaxed_in": "r²SCAN", "starting_structure": "a guess, made by putting other elements into another crystal's structure, with its cell estimated from like compounds, by learned potentials and a fit to DFT's volumes"}, "ground_state": {"method": "r²SCAN", "program": "dft", "energy_above_hull_meV_per_atom": 0}, "notes_on_the_results": {"notes": ["By their coarse meshes of k-points, the list's energies can be several meV off.", "Spins are opposed in all of the Pu–Pu pairs at 4.20 Å and in none at 5.94 Å. The spins form alternating (111) layers, 2.7 Å apart. The pairs that O bridges at over 140° are Pu–O–Pu at 4.20 Å (180°), all opposed.", "This is the lowest state found from seven collinear starts. The list's distances and energies, per Pu, are from rougher runs with fewer k-points, on the structure relaxed from parallel spins. With the full k-points, and relaxed only where that promised a gain, this state lies 25 meV per Pu below parallel spins. Relaxing this order promised next to no gain, so its structure is the one to which the parallel start relaxed. The list leaves out further states, from −0.2 up."]}}